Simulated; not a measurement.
{"formula": "Sr2RuH6", "space_group": "Fm-3m", "property": "electric field gradients and quadrupole couplings", "method": {"name": "r²SCAN", "program": "dft", "known_error": "In our tests on 74 crystals, 83 quadrupole couplings of various elements lay typically 10% from the measured ones, and within 25% four times in five, though small ones can be far off."}, "notes": ["The gradients are for atoms at rest. Vzz is the tensor's principal value of largest size. A coupling is the size of eQVzz/h, for the isotope's tabulated quadrupole moment Q (Stone, IAEA, INDC(NDS)-0833, 2021).", "Our tests had no ²H.", "The remaining notes are on the crystal's structure and ground state.", "The gap in r²SCAN is typically 20 to 30% too narrow, by our tests."], "values": {"sites": {"Sr": {"Vzz_1e21_V_per_m2": 0.0}, "Ru": {"Vzz_1e21_V_per_m2": 0.0}, "H": {"Vzz_1e21_V_per_m2": 0.85, "asymmetry": 0.0, "Vzz_axis": "along ⟨100⟩ (towards a neighbouring Ru)", "isotope": "2H", "quadrupole_coupling_size_MHz": 0.059, "highest_NQR_line_MHz": 0.044}}}, "structure": {"cell": {"a": 7.591}, "sites": [["Sr", "8c", 0.25, 0.25, 0.25], ["Ru", "4a", 0, 0, 0], ["H", "24e", 0.2261, 0, 0]], "relaxed_in": "r²SCAN", "starting_structure": "a measured one from the Crystallography Open Database"}, "ground_state": {"method": "r²SCAN", "program": "dft", "energy_above_hull_meV_per_atom": 0, "magnetic_order": "none"}, "notes_on_the_results": {"notes": ["Among the atoms of H, Vzz lies along 3 different directions."]}, "run_times": {"this_property": ["r²SCAN single point with electric field gradients (9 atoms, 7×7×7 k-mesh): 4 s on 4 vCPUs (AMD EPYC)."]}}